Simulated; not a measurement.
{"formula": "CeNi", "space_group": "Cmcm", "property": "relaxed structure and formation energy", "method": {"name": "r²SCAN", "program": "dft", "known_error": "On alloys and other crystals with few anions or none in our tests, it missed measured formation enthalpies by 0.05 eV per atom and volumes by 1.5% on average."}, "notes": ["A learned potential took the relaxation's first steps, and DFT finished it. No distortion of lower symmetry was looked for, except any that an order of spins or orbitals brings, so the crystal may be unstable against one.", "The hull is built from a list of measured and predicted phases of these elements, in the same method. Most of those were relaxed by a learned potential and then loosely by DFT, which in a few left the potential's cell as it was.", "In our tests the cohesive energies of 22 transition metals missed by 0.4 eV per atom on average, and a compound carries its elements' errors in proportion.", "The states at the Fermi level are averaged over about 0.1 eV.", "The formation energy is relative to fcc Ce and ferromagnetic fcc Ni.", "A real form can lie above another if it is made at high pressure or temperature. DFT can also misrank two forms, as r²SCAN puts rutile above anatase, and hcp Co above bcc.", "r²SCAN leaves the 4f electron of trivalent Ce at the Fermi level, which can make an insulator a metal. A partly filled 4f shell has several states in r²SCAN, and a calculation can end in one that is up to 0.1 eV per atom above the lowest.", "r²SCAN can give a metal moments that are too large, or that the real one lacks, and can choose the wrong order.", "The moment on Ce is the spin alone, without the orbital moment, which opposes the spin and is usually larger."], "values": {"formation_energy_eV_per_atom": -0.264, "energy_above_hull_meV_per_atom": 123, "cohesive_energy_eV_per_atom": 4.58, "band_gap_eV": 0.0, "states_at_fermi_level_per_eV_per_atom": 1.93, "unenhanced_sommerfeld_coefficient_mJ_per_K2_per_mol_of_atoms": 4.54, "density_g_per_cm3": 8.05, "volume_Å3_per_atom": 20.5, "magnetic_order": "ferromagnetic", "kind_of_order_is_decided_in_this_method": true, "net_moment_μB_per_formula_unit": 0.89, "dimensions_of_bonding": 3, "is_polar": false, "nearest_neighbours_Å": {"Ni–Ni": 2.68, "Ce–Ni": 2.82}, "neighbours": {"Ce": "7 Ni (4 at 2.82, 2 at 2.95 and 1 at 3.17 Å) and 8 Ce (2 at 3.58, 2 at 3.65 and 4 at 3.72 Å)", "Ni": "2 Ni at 2.68 Å and 7 Ce (4 at 2.82, 2 at 2.95 and 1 at 3.17 Å)"}, "lowest_mixture_of_other_formulas": [{"formula": "Ce2Ni3", "space_group": "C2/m", "share_of_atoms": 0.833, "formation_energy_eV_per_atom": -0.317, "structure_is_from": "Alexandria"}, {"formula": "Ce", "share_of_atoms": 0.167}], "energy_above_that_mixture_meV_per_atom": 1}, "measured": ["The measured enthalpy of formation is −0.314 eV per atom, by direct synthesis calorimetry, taken here to be of the form with space group Cmcm (Guo and Kleppa, Journal of Alloys and Compounds, 1998).", "Measurements find no magnetic order (quoted by Mizushima et al., Journal of the Physical Society of Japan, 1996).", "The measured Sommerfeld coefficient is 85 mJ/K² per mole of formula units, at a low temperature (quoted by Mizushima et al., Journal of the Physical Society of Japan, 1996).", "A measured enthalpy of formation is usually for about 298 K, and from the elements in their standard states. It includes zero-point motion and the heat that the compound and its elements take up from 0 K, which a calculated formation energy leaves out.", "Measured: Sommerfeld coefficient 32.5 mJ/(K²·mol of atoms) (CrB type, low-temperature linear term).", "Measured: Sommerfeld coefficient 42.5 mJ/(K²·mol of atoms).", "Measured: Sommerfeld coefficient 32.5 mJ/(K²·mol of atoms).", "Measured: formation enthalpy -60.6 kJ/mol (powder, high-temperature direct synthesis calorimetry).", "Measured: formation enthalpy -60.6 kJ/mol (CrB type).", "Measured: formation enthalpy -60.6 kJ/mol, or -0.314 eV/atom (powder, high-temperature direct synthesis calorimetry)."], "structure": {"cell": {"a": 3.581, "b": 11.029, "c": 4.151}, "sites": [["Ce", "4c", 0, 0.1361, 0.25], ["Ni", "4c", 0, 0.4233, 0.25]], "relaxed_in": "r²SCAN", "before_relaxation": {"source": "a calculated one from the Materials Project", "space_group": "Cmcm", "cell": {"a": 3.57, "b": 10.911, "c": 4.191}, "sites": [["Ce", "4c", 0, 0.1364, 0.25], ["Ni", "4c", 0, 0.4225, 0.25]]}}, "notes_on_the_results": {"notes": ["The crystal lies 123 meV per atom above another structure of this formula, one from Alexandria in space group Fd-3m. That structure has a formation energy of −0.386 eV per atom and 16.6 Å³ per atom, and is listed with 4 atoms in its primitive cell. On its own mesh of k-points, that structure's gap is 0.2 eV in r²SCAN (a full calculation, which looks between those k-points, may find it up to 1 eV narrower, or closed).", "The relaxed crystal is itself among the listed phases, one from the Materials Project, and the Materials Project or the COD lists a sample in its space group."]}, "run_times": {"relaxation_and_ground_state": ["r²SCAN single point, 14 runs: from 9 s (4 atoms, 540 k-points, light settings) to 7.2 min (8 atoms, 1,350 k-points, spin-polarised) on 4 vCPUs, summing to 30 min.", "r²SCAN single point (16 atoms, 192 k-points, spin-polarised, light settings): 5.5 min on one H100 GPU.", "r²SCAN relaxation, 2 runs (4 atoms, spin-polarised): 2.9 min (480 k-points, 9 steps) and 8.8 min (2,700 k-points, 8 steps) on 4 vCPUs.", "r²SCAN single point with band energies (4 atoms, 2,700 k-points, bands at 418 k-points, spin-polarised): 4.1 min on 4 vCPUs (AMD EPYC 9R45).", "Together these used 3.1 vCPU-hours and 5.5 min of an H100."]}}